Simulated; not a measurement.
{"step": "Ir(CH2CHCH2)(CO)3* + O* → Ir(CH2CCH2)(CO)3* + OH*", "face": "Ir(211)", "about": "Part of a network of reactions for the thermal atomic layer deposition of Ir on itself. The slab was cut from the crystal at rev-vdW-DF2's lattice (a = 3.859 Å), and is 8.5 Å thick, with its lowest 50% of atoms held. It has (111) terraces three atoms wide, between (100) steps. In rev-vdW-DF2's tests of this slab with Cl, CO and an adatom, a finer k-mesh than the energies' moved an energy of adsorption by up to 0.008 eV (0.4%), a wider cell (where the site was the same) by 0.009 eV (0.5%), and more held layers by 0.02 eV (1.2%), where the percentages are of those energies' mean size.", "method": "Plane-wave PAW DFT in our DFT code. rev-vdW-DF2 made the structures and vibrations, from starts that learned potentials proposed, and r²SCAN+rVV10, optB88-vdW and RPBE are single points on those structures. optB88-vdW is close kin to rev-vdW-DF2, so their agreement shows little, and RPBE has no dispersion, so it binds large fragments too weakly. A star marks what is adsorbed. Each fragment is alone in its cell on a clean face, where a film that grows is crowded and rough. Energies are electronic, with no zero-point energy unless they say so. The slab is Ir120, with its lowest 60 atoms held, in a cell of 1.82 nm² by 25 Å, with a dipole correction. Its k-mesh is 2×2 shifted for structures and 2×2 shifted for energies, which are extrapolated from a Gaussian smearing of 0.2 eV. Each energy had a search for lower electronic states. rev-vdW-DF2's also tested for a magnet, and the other methods have spin only where it found one. Wavenumbers are with the slab held still, so by the reduced mass the stretch of a bond to one of its atoms is too low, by up to about half where that atom is much the lighter. Reactants and products are each at their lowest found, and apart, from runs that aren't among those timed here. For a metal complex that any cycle doses, a whole silane, H2, O2, O3 and N2O, that is only among the forms in which it lands from the gas. Atoms count as bonded within 1.22 times the sum of their covalent radii plus 0.1 Å, and hollows of different stacking aren't told apart.", "search": "The learned potential PET-MAD began 18 scans and 40 guesses with the bonds half made, and refined the lowest, which it also tried at 24 other places. Another learned potential climbed from 32 copies of the lowest tops. A second search began from a low pose of Ir(CH2CHCH2)(CO)3* that DFT had relaxed. DFT tried 1 of the lowest paths, and a lower one may exist. Moves between sites and conformers are taken to be faster than the step. One calculator jumped between all these structures, which is the likely cause of any warning on its trajectory's energy.", "known_errors": ["Against 15 barriers of small molecules on Ru, Rh, Ir and NiAl, derived from measurements (three are those of functionals that match molecular beams, one of them RPBE), the mean absolute error was 0.41 eV (46% of the mean size) in rev-vdW-DF2, 0.50 (55%) in r²SCAN+rVV10, 0.35 (39%) in optB88-vdW and 0.16 (18%) in RPBE. On average rev-vdW-DF2 put the 7 from the gas 0.56 eV (77%) too low, the 5 splittings on the surface 0.29 eV (31%) too low and the 3 recombinations 0.28 eV (22%) too high. In rev-vdW-DF2, 29 differences between them of over 0.2 eV (0.87 on average) were 58% off, and 86% had the right sign. So rev-vdW-DF2 missed our pass mark (0.2 eV and 25%, with differences under 50% off and 85% right in sign). RPBE met it. Trends between faces are barely tested. No measured case had a halogen, a precursor or a large ligand, or was on Mo or a silicide.", "In all 26 whole reactions that were checked against tabulated enthalpies (of metal halides, carbonyls and RuO₄), all four methods put the way from the gaseous precursor to the film too far uphill, by a mean 1.6 to 1.9 eV a molecule (47% to 57% of the mean size). Their spread doesn't show this error, and how it's shared among the steps is unknown.", "A random 162 steps were searched again on PET-MAD alone, about three times as hard and from another seed. In rev-vdW-DF2 its top was over 0.1 eV lower (about 14% of a typical barrier) in 24, and that much higher in 11. Only 10 of the lower ones were converged saddles that lead to the products, and those were at most 0.5 eV lower.", "As a test of the program alone, VASP made r²SCAN+rVV10 single points on the same structures for 1099 steps of smaller fragments without spin. Its barriers differed from our DFT code's by a mean 0.004 eV (0.6% of their mean size), and by at most 0.03."], "outcome": "On the lowest proposed path DFT couldn't converge this step's saddle, so the barrier is only an estimate, which may be too high or too low. The top is no stationary point: DFT relaxed it with its reacting coordinates held where PET-MAD's path was highest, and with springs on any other bond within the adsorbate that was about to part. ", "reaction_energy_eV": {"rev-vdW-DF2": -0.25, "r²SCAN+rVV10": -0.32, "optB88-vdW": -0.26, "RPBE": -0.4, "range": "0.15 eV, 49% of their mean size (0.07 eV without RPBE)", "signs": "agree"}, "in_rev-vdW-DF2": {"apart": {"Ir(CH2CHCH2)(CO)3*": "Ir to 4 Ir; C to 2 Ir; C to 1 Ir (×4)", "O*": "O to 2 Ir", "Ir(CH2CCH2)(CO)3*": "Ir to 4 Ir; C to 1 Ir (×5)", "OH*": "O to 2 Ir"}, "at_the_top": {"bonds_to_the_slab_Å": {"Ir1–Ir(s)": [2.68, 2.73, 2.75, 2.84, 2.89], "C5–Ir(s)": [2.08], "C7–Ir(s)": [2.19], "C10–Ir(s)": [1.89], "C12–Ir(s)": [2.03], "C14–Ir(s)": [1.89], "O16–Ir(s)": [2.01, 2.04]}, "own_bonds_Å": {"Ir1–C2": 2.19, "C2–C5": 1.46, "C5–H6": 1.38, "C5–C7": 1.48, "Ir1–C10": 2.37, "C10–O11": 1.17, "Ir1–C12": 2.01, "C12–O13": 1.19, "Ir1–C14": 2.37, "C14–O15": 1.17}, "bader_charge_e": -1.19, "bader_charges_e": {"Ir1": 0.31, "C2": -0.1, "C5": -0.24, "C7": -0.12, "C10": 0.84, "O11": -1.06, "C12": 0.8, "O13": -1.07, "C14": 0.82, "O15": -1.08, "O16": -0.82}, "work_function_eV": {"clean": 5.53, "with_it": 5.7}, "d_band_centre_of_the_bonded_atoms_when_clean_eV": -2.1, "largest_move_of_a_slab_atom_Å": 0.25, "wavenumbers_cm-1": "1615i 154i 127i 46 75 86 96 110 122 162 204 213 221 254 269 297 341 358 369 393 406 424 431 446 452 457 481 522 578 641 804 876 968 1008 1059 1078 1148 1189 1275 1329 1431 1761 1860 1888 2750 2879 2971 3037"}}, "notes": ["Whatever has over nine atoms other than H is in a wider cell than the rest. Each energy is taken against its own cell's clean slab."], "run_times": ["a search for a fragment's poses with the learned potential PET-MAD (135 atoms): 3,996 s on 16 vCPUs (Intel Xeon).", "a search for a step's saddles with the learned potential PET-MAD, 2 runs (136 atoms): 3,179 to 4,959 s each on 16 vCPUs (AMD EPYC, Intel Xeon).", "rev-vdW-DF2 search for a saddle and its ends in our DFT code, with the learned potential PET-MAD choosing the steps, 2 runs (136 atoms): 3,910 to 4,964 s each on 16 vCPUs (AMD EPYC, Intel Xeon).", "rev-vdW-DF2 relaxation of a slab in our DFT code (120 atoms): 117 s on 16 vCPUs (AMD EPYC).", "rev-vdW-DF2 single point on a slab in our DFT code, with a search for lower electronic states, 3 runs (120 to 136 atoms): 74 to 1,579 s each on 16 vCPUs (AMD EPYC, Intel Xeon).", "r²SCAN+rVV10 single point on a slab in our DFT code, with a search for lower electronic states, 2 runs (120 to 136 atoms): 294 to 304 s each on 16 vCPUs (AMD EPYC).", "optB88-vdW single point on a slab in our DFT code, with a search for lower electronic states, 2 runs (120 to 136 atoms): 106 to 174 s each on 16 vCPUs (AMD EPYC, Intel Xeon).", "RPBE single point on a slab in our DFT code, with a search for lower electronic states, 2 runs (120 to 136 atoms): 70 to 81 s each on 16 vCPUs (AMD EPYC).", "searches for saddles and their ends with a learned potential, and not DFT (136 atoms): 31 s on one shared H100.", "rev-vdW-DF2 force constants of an adsorbate by finite differences in our DFT code, 3 runs (136 atoms): 1,594 to 2,535 s each on 16 vCPUs (AMD EPYC, Intel Xeon)."]}